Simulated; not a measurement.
{"series": "added X (6.8 per nm², or 1/2 for each (1×1) cell of the unreconstructed face), on bare Ir(100)", "what_changes": "the halogen X", "about": "These values are gathered from the members' own records, and the series may have further members that aren't given here. A pair of members is compared in the methods that have both. The methods disagree on it if two put it in opposite orders, each by more than any stated margin, and it's otherwise too close to tell if one is within that margin. Signs are counted likewise. A percentage is null where the mean size is within the margin. Agreement between methods doesn't show that they're right.", "quantities": [{"quantity": "the mean energy of 1/2 X₂(g) → X(surface), in eV", "methods_and_checks": ["r²SCAN+rVV10, on the lowest structures that a search on learned potentials and DFT's relaxations found. A mean or a change counts from the starting surface. RPBE and rev-vdW-DF2 are single points on the r²SCAN+rVV10 structures and lattice, and of those only rev-vdW-DF2 has dispersion. The cell keeps the untreated lattice, so a modified layer can be strained. Energies have no zero-point, thermal or spin–orbit terms, and none is a barrier. Against measurements, r²SCAN+rVV10 overbound atoms on metals by a mean 12% of their bonds (28% for halogens), where RPBE erred by 5%, and its shifts of levels were off by 38%. Both missed our marks."], "members": [{"member": "F", "note": "The added atoms lie on the surface, and break none of its back bonds.", "r²SCAN+rVV10": -2.99, "RPBE": -2.31, "rev-vdW-DF2": -2.69}, {"member": "Cl", "note": "The added atoms lie on the surface, and break none of its back bonds.", "r²SCAN+rVV10": -2.31, "RPBE": -1.54, "rev-vdW-DF2": -2.04}, {"member": "Br", "note": "The added atoms lie on the surface, and break none of its back bonds.", "r²SCAN+rVV10": -2.22, "RPBE": -1.39, "rev-vdW-DF2": -1.95}, {"member": "I", "note": "The added atoms lie on the surface, and break none of its back bonds.", "r²SCAN+rVV10": -2.14, "RPBE": -1.19, "rev-vdW-DF2": -1.88}], "agreement": {"margin": 0.03, "all methods": {"on_each_member's_sign": {"agree": 4, "disagree": 0}, "on_each_pair's_order": {"agree": 6, "disagree": 0}}, "RPBE against r²SCAN+rVV10": {"on_each_member's_sign": {"agree": 4, "disagree": 0}, "on_each_pair's_order": {"agree": 6, "disagree": 0}, "mean_difference": 0.808, "mean_absolute_difference_as_percent_of_the_mean_size": 33.4, "mean_absolute_difference_in_changes_between_members_as_percent_of_their_mean_size": 33.0}, "rev-vdW-DF2 against r²SCAN+rVV10": {"on_each_member's_sign": {"agree": 4, "disagree": 0}, "on_each_pair's_order": {"agree": 6, "disagree": 0}, "mean_difference": 0.275, "mean_absolute_difference_as_percent_of_the_mean_size": 11.4, "mean_absolute_difference_in_changes_between_members_as_percent_of_their_mean_size": 4.5}}}, {"quantity": "the change of the work function, in eV", "methods_and_checks": ["r²SCAN+rVV10, on the lowest structures that a search on learned potentials and DFT's relaxations found. A mean or a change counts from the starting surface. RPBE and rev-vdW-DF2 are single points on the r²SCAN+rVV10 structures and lattice, and of those only rev-vdW-DF2 has dispersion. The cell keeps the untreated lattice, so a modified layer can be strained. Energies have no zero-point, thermal or spin–orbit terms, and none is a barrier. Against measurements, r²SCAN+rVV10 overbound atoms on metals by a mean 12% of their bonds (28% for halogens), where RPBE erred by 5%, and its shifts of levels were off by 38%. Both missed our marks."], "members": [{"member": "F", "r²SCAN+rVV10": 0.56, "RPBE": 0.49, "rev-vdW-DF2": 0.48}, {"member": "Cl", "r²SCAN+rVV10": -0.26, "RPBE": -0.21, "rev-vdW-DF2": -0.32}, {"member": "Br", "r²SCAN+rVV10": -0.65, "RPBE": -0.62, "rev-vdW-DF2": -0.72}, {"member": "I", "r²SCAN+rVV10": -1.13, "RPBE": -1.08, "rev-vdW-DF2": -1.18}], "agreement": {"margin": 0.03, "all methods": {"on_each_member's_sign": {"agree": 4, "disagree": 0}, "on_each_pair's_order": {"agree": 6, "disagree": 0}}, "RPBE against r²SCAN+rVV10": {"on_each_member's_sign": {"agree": 4, "disagree": 0}, "on_each_pair's_order": {"agree": 6, "disagree": 0}, "mean_difference": 0.015, "mean_absolute_difference_as_percent_of_the_mean_size": 7.7, "mean_absolute_difference_in_changes_between_members_as_percent_of_their_mean_size": 7.0}, "rev-vdW-DF2 against r²SCAN+rVV10": {"on_each_member's_sign": {"agree": 4, "disagree": 0}, "on_each_pair's_order": {"agree": 6, "disagree": 0}, "mean_difference": -0.065, "mean_absolute_difference_as_percent_of_the_mean_size": 10.0, "mean_absolute_difference_in_changes_between_members_as_percent_of_their_mean_size": 1.8}}}, {"quantity": "the energy to take off Ir(g), in eV", "methods_and_checks": ["r²SCAN+rVV10. Each value is one local removal from the lowest structure that a search found, with ligands from within 5 Å. What stays behind was only relaxed, so a value is an upper bound, and can jump by several eV between members with the atom that was within reach and how well its hole heals. All the methods share those structures, so their agreement doesn't make such a jump a trend in etching. None has been checked against a measurement. RPBE and rev-vdW-DF2 are single points on the r²SCAN+rVV10 structures and lattice, and of those only rev-vdW-DF2 has dispersion. The cell keeps the untreated lattice, so a modified layer can be strained. Energies have no zero-point, thermal or spin–orbit terms, and none is a barrier."], "members": [{"member": "F", "note": "Bonds cut: 8 Ir–Ir and 1 Ir–F.", "r²SCAN+rVV10": 8.0, "RPBE": 6.54, "rev-vdW-DF2": 8.01}, {"member": "Cl", "note": "Bonds cut: 8 Ir–Ir and 1 Ir–Cl.", "r²SCAN+rVV10": 8.03, "RPBE": 6.8, "rev-vdW-DF2": 8.14}, {"member": "Br", "note": "Bonds cut: 8 Ir–Ir and 1 Ir–Br.", "r²SCAN+rVV10": 7.97, "RPBE": 6.76, "rev-vdW-DF2": 8.09}, {"member": "I", "note": "Bonds cut: 8 Ir–Ir and 1 Ir–I.", "r²SCAN+rVV10": 7.91, "RPBE": 6.61, "rev-vdW-DF2": 7.99}], "agreement": {"margin": 0.03, "all methods": {"on_each_member's_sign": {"agree": 4, "disagree": 0}, "on_each_pair's_order": {"agree": 3, "disagree": 1, "too_close_to_tell": 2}}, "RPBE against r²SCAN+rVV10": {"on_each_member's_sign": {"agree": 4, "disagree": 0}, "on_each_pair's_order": {"agree": 3, "disagree": 1, "too_close_to_tell": 2}, "mean_difference": -1.3, "mean_absolute_difference_as_percent_of_the_mean_size": 16.3, "mean_absolute_difference_in_changes_between_members_as_percent_of_their_mean_size": 210.3}, "rev-vdW-DF2 against r²SCAN+rVV10": {"on_each_member's_sign": {"agree": 4, "disagree": 0}, "on_each_pair's_order": {"agree": 3, "disagree": 0, "too_close_to_tell": 3}, "mean_difference": 0.08, "mean_absolute_difference_as_percent_of_the_mean_size": 1.0, "mean_absolute_difference_in_changes_between_members_as_percent_of_their_mean_size": 92.3}}}, {"quantity": "the energy to take off IrX₃(g), in eV", "methods_and_checks": ["r²SCAN+rVV10. Each value is one local removal from the lowest structure that a search found, with ligands from within 5 Å. What stays behind was only relaxed, so a value is an upper bound, and can jump by several eV between members with the atom that was within reach and how well its hole heals. All the methods share those structures, so their agreement doesn't make such a jump a trend in etching. None has been checked against a measurement. RPBE and rev-vdW-DF2 are single points on the r²SCAN+rVV10 structures and lattice, and of those only rev-vdW-DF2 has dispersion. The cell keeps the untreated lattice, so a modified layer can be strained. Energies have no zero-point, thermal or spin–orbit terms, and none is a barrier."], "members": [{"member": "Cl", "note": "Bonds cut: 8 Ir–Ir and 5 Ir–Cl. It had 1 of its 3 ligands, and took 2 from other atoms.", "r²SCAN+rVV10": 8.11, "RPBE": 5.16, "rev-vdW-DF2": 7.58}, {"member": "Br", "note": "Bonds cut: 8 Ir–Ir and 5 Ir–Br. It had 1 of its 3 ligands, and took 2 from other atoms.", "r²SCAN+rVV10": 8.43, "RPBE": 5.22, "rev-vdW-DF2": 7.85}, {"member": "I", "note": "Bonds cut: 8 Ir–Ir and 5 Ir–I. It had 1 of its 3 ligands, and took 2 from other atoms.", "r²SCAN+rVV10": 7.84, "RPBE": 4.25, "rev-vdW-DF2": 7.32}], "agreement": {"margin": 0.03, "all methods": {"on_each_member's_sign": {"agree": 3, "disagree": 0}, "on_each_pair's_order": {"agree": 3, "disagree": 0}}, "RPBE against r²SCAN+rVV10": {"on_each_member's_sign": {"agree": 3, "disagree": 0}, "on_each_pair's_order": {"agree": 3, "disagree": 0}, "mean_difference": -3.25, "mean_absolute_difference_as_percent_of_the_mean_size": 40.0, "mean_absolute_difference_in_changes_between_members_as_percent_of_their_mean_size": 108.5}, "rev-vdW-DF2 against r²SCAN+rVV10": {"on_each_member's_sign": {"agree": 3, "disagree": 0}, "on_each_pair's_order": {"agree": 3, "disagree": 0}, "mean_difference": -0.543, "mean_absolute_difference_as_percent_of_the_mean_size": 6.7, "mean_absolute_difference_in_changes_between_members_as_percent_of_their_mean_size": 10.2}}}]}